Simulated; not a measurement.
{"formula": "BaAl4O7", "space_group": "Pnma", "property": "surface energy and band edges", "of": {"face": "(1 0 0)", "termination": "2 O, with BaAl2O at 0.30 Å beneath it as cut"}, "method": {"name": "r²SCAN on a slab, with HSE06 for the band edges that are marked so", "program": "dft", "known_error": "In our tests on ten faces, ionisation energies were on average 0.4 eV off in HSE06 and 0.8 in r²SCAN, and up to 1.1 and 1.7 too low (MgO), and seven faces' affinities 0.3 and 0.4 eV off on average, and up to 0.9 and 1.2; the surface energy is untested."}, "notes": ["The band edges are the crystal's own, and leave out the face's states in the gap.", "The cut breaks 12.7 Ba–O (2.92 to 3.09 Å) and 6.3 Al–O (1.79 Å) bonds per nm², for the two new faces together.", "The slab is bare and stoichiometric. A learned potential (PET-OMat) chose its cut and starting positions, from which r²SCAN relaxed it, with its middle held. A reconstruction may have been missed.", "The remaining notes are on the crystal's structure and ground state.", "The gap in r²SCAN is typically 20 to 30% too narrow, by our tests."], "caution": "Some of these results are doubtful; see the notes after them.", "structure": {"cell": {"a": 10.263, "b": 12.891, "c": 4.898}, "sites": [["Ba", "4c", 0.1663, 0.25, 0.2266], ["Al", "8d", 0.0922, 0.6319, 0.2937], ["Al", "8d", 0.1569, 0.0016, 0.7997], ["O", "4c", 0.3384, 0.25, 0.7082], ["O", "8d", 0.0693, 0.1162, 0.8025], ["O", "8d", 0.1097, 0.6134, 0.6454], ["O", "8d", 0.1899, 0.5312, 0.1453]], "relaxed_in": "r²SCAN", "starting_structure": "a calculated one from the Materials Project", "slab": {"atoms": 96, "thickness_A": 20.5, "surface_cell": {"a": 4.9, "b": 12.89, "gamma": 90.0}}}, "values": {"surface_energy_J_per_m2": 1.41, "ionisation_energy_eV": 8.59, "electron_affinity_eV": 3.53, "ionisation_energy_hse06_eV": 9.35, "electron_affinity_hse06_eV": 3.32, "gap_at_face_eV": 3.03, "filled_surface_states_above_valence_top_eV": 2.03, "tensile_surface_stress_averaged_over_directions_N_per_m": -1.7, "outer_atoms_move_out_from_slab_middle_A": {"O": 0.08}}, "ground_state": {"method": "r²SCAN", "program": "dft", "energy_above_hull_meV_per_atom": 40, "magnetic_order": "none"}, "notes_on_the_results": {"notes": ["The surface stress isn't converged with thickness: a thinner slab gives -0.2 N/m.", "Another cut of this face, which the learned potential puts about as low or lower, wasn't calculated to the end or failed a check.", "The remaining notes are on the crystal's structure and ground state.", "The crystal's relaxation began in space group Pmc2_1 with 48 atoms in the primitive cell, and ended within 0.03 Å of the higher symmetry of space group Pnma.", "Another structure of this formula, one built by analogy with a form of SrAl₄O₇, in space group C2/c, lies 23 meV per atom below the crystal."]}, "run_times": {"this_property": ["The learned potential PET-OMat, first guess at the structure, which DFT may not use (48 atoms): 11 s on 4 vCPUs (Intel Xeon).", "The learned potential PET-OMat, screening and relaxations of candidate slabs, 4 runs: from 4.3 min (at most 128 atoms, 1 face) to 26 min (at most 200 atoms, 10 faces) on 16 vCPUs, summing to 53 min.", "r²SCAN relaxation in a fixed cell, 9 runs (cell with vacuum): from 73 s (48 atoms, 8 k-points, 6 steps) to 2.3 h (240 atoms, 4 k-points, 18 steps) on 16 vCPUs, summing to 3.8 h.", "r²SCAN single point, 11 runs: from 9 s (48 atoms, 30 k-points) to 14 min (240 atoms, 4 k-points, cell with vacuum) on 16 vCPUs, summing to 25 min.", "r²SCAN single point, 4 runs (48 atoms): from 26 s (20 k-points) to 32 s (24 k-points) on 4 vCPUs (AMD EPYC), summing to 1.9 min.", "r²SCAN single point with band energies, 4 runs (cell with vacuum): from 5.1 min (96 atoms, 10 k-points, bands at 18 k-points) to 19 min (240 atoms, 4 k-points, bands at 12 k-points) on 16 vCPUs (AMD EPYC), summing to 36 min.", "r²SCAN single point with band energies, 2 runs (48 atoms, bands at 1 k-point): 22 s (8 k-points) and 35 s (12 k-points) on 4 vCPUs (AMD EPYC).", "HSE06 single point with band energies (48 atoms, 8 k-points, bands at 1 k-point): 2.8 min on 32 vCPUs (Intel Xeon).", "HSE06 single point, 2 runs (48 atoms, cell with vacuum): 2.8 min (3 k-points) and 13 min (6 k-points) on 16 vCPUs.", "Together these used 97 vCPU-hours.", "These runs were for 5 cuts of its faces together."]}}